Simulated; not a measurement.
{"formula": "Ca3SiO5", "space_group": "R3m", "property": "point defect", "of": {"defect": "N on O's site", "site": ["O", "9b", 0.125, 0.875, 0.4599]}, "method": {"name": "HSE06 supercell at one k-point, with the atoms held where r²SCAN left them after a search in PBEsol, and corrected for its size", "program": "VASP 6.6.1, with our DFT code for the band gap and the permittivities, and pydefect 0.10.1 for the correction", "known_error": "Only two deep acceptors' levels were checked, which were 0.06 and 0.13 eV deeper than measured."}, "notes": ["Only the nearest neighbours are listed, so longer bonds may be left out.", "The remaining notes are on the crystal's structure and ground state.", "The gap in r²SCAN is typically 20 to 30% too narrow, by our tests."], "caution": "Some of these results are doubtful; see the notes after them.", "values": {"host_band_gap_eV": 4.82, "stable_charges": [2, 1, 0, -1], "transition_levels": [{"charges": "+2/+1", "above_valence_band_eV": 1.01, "below_conduction_band_eV": 3.81}, {"charges": "+1/0", "above_valence_band_eV": 1.47, "below_conduction_band_eV": 3.35}, {"charges": "0/-1", "above_valence_band_eV": 1.65, "below_conduction_band_eV": 3.17}]}, "structure": {"cell": {"a": 7.118, "c": 25.142}, "sites": [["Ca", "9b", 0.1505, 0.8495, 0], ["Ca", "9b", 0.1663, 0.8337, 0.7769], ["Ca", "9b", 0.1828, 0.8172, 0.5547], ["Si", "3a", 0, 0, 0.2239], ["Si", "3a", 0, 0, 0.4379], ["Si", "3a", 0, 0, 0.6587], ["O", "3a", 0, 0, 0.059], ["O", "3a", 0, 0, 0.1595], ["O", "3a", 0, 0, 0.3721], ["O", "3a", 0, 0, 0.5928], ["O", "3a", 0, 0, 0.8294], ["O", "3a", 0, 0, 0.945], ["O", "9b", 0.1239, 0.8761, 0.6815], ["O", "9b", 0.125, 0.875, 0.4599], ["O", "9b", 0.208, 0.792, 0.9109]], "relaxed_in": "r²SCAN", "starting_structure": "a calculated one from the Materials Project"}, "ground_state": {"method": "r²SCAN", "program": "our DFT code", "energy_above_hull_meV_per_atom": 52, "magnetic_order": "none"}, "notes_on_the_results": {"notes": ["The perfect crystal gains by a distortion that a defect or a carrier set off in another calculation, so it is probably unstable at 0 K, and these numbers are for the undistorted form.", "Charges from +3 to −1 were calculated, in a supercell of 108 atoms whose images lie 11.7 Å apart. There, at one mean-value k-point, away from Γ, VASP relaxed 17 defect structures with PBEsol, and then, with r²SCAN, the best at each charge that the defect held. A relaxation stops, often at its first step in the second functional, once it is predicted to gain under 4 meV more in the first or 8 meV in the second, and that gain is counted. One that runs out of steps may have up to 50 meV left. The size correction (after Kumagai and Oba) uses a static permittivity of 8.9 to 10.8 by axis. Of three sites it is on the one that is lowest at a charge of −1, by 0.92 and 1.28 eV in PBEsol. Its other charges were started only there, and on another site its levels may differ. Of the nine sites that O has, only three were calculated.", "VASP then ran HSE06 on four of the defect's structures and on the perfect cell, with the atoms held. Those are the states that were stable in r²SCAN or might become so, and the hybrid hasn't tested any other charge. The valence-band top is the perfect cell's highest level, moved by r²SCAN's step from its k-point to the true top, and the gap of 4.8 eV is HSE06's by our DFT code.", "As the Fermi level rises through the gap, the defect's charge goes from +2 to +1, then 0, then −1. (+2/+1) lies 1.01 eV above the valence-band top and 3.81 eV below the conduction-band bottom. (+1/0) lies 1.47 eV above the valence-band top and 3.35 eV below the conduction-band bottom. (0/−1) lies 1.65 eV above the valence-band top and 3.17 eV below the conduction-band bottom.", "Counting from the valence-band top, the study from r²SCAN's energies, in the same gap, has (+2/+1) at 0.92 eV; (+1/0) at 1.18 eV; (0/−1) at 1.66 eV.", "At a charge of −1, it has 1 Si at 1.66 Å and 3 Ca at 2.34 to 2.40 Å, where O had 1 Si at 1.64 Å and 3 Ca at 2.39 to 2.49 Å. At a charge of 0, with one unpaired electron and 78% of the atoms' spin on one N, it has 1 Si at 1.71 Å and 2 Ca at 2.40 Å, where O had 1 Si at 1.64 Å and 3 Ca at 2.39 to 2.49 Å (of which 1 Ca is now 2.82 Å away), and lies 0.3 Å off the site. At a charge of +1, it has 1 O at 1.52 Å, 1 Si at 1.74 Å and 2 Ca at 2.33 to 2.41 Å, where O had 1 Si at 1.64 Å and 3 Ca at 2.39 to 2.49 Å (of which 1 Ca is now 3.35 Å away), and lies 0.8 Å off the site, and one O atom has moved 1.5 Å towards the defect's site. At a charge of +2, with one unpaired electron and 88% of the atoms' spin on one N and one O, it has 1 O at 1.37 Å, 1 Si at 1.78 Å and 1 Ca at 2.31 Å, where O had 1 Si at 1.64 Å and 3 Ca at 2.39 to 2.49 Å (of which 2 Ca are now 3.00 to 3.21 Å away), and lies 0.7 Å off the site, and one O atom has moved 1.7 Å towards the defect's site.", "At a charge of +2, HSE06 leaves a force of 0.8 eV/Å, net of any in the perfect cell, on an atom, so that state might gain up to some tenths of an eV by relaxing.", "The charge 0 is stable by only 0.09 eV, which is within this method's error, so it may not be stable at all. In the study in r²SCAN, the last hole at a charge of +2 and +1 is bound hardly more deeply, if at all, than one that traps itself in the perfect crystal, which gains 1.07 eV with its self-interaction avoided. So it may belong or pass to the host, and those charges may not be stable. HSE06 often makes so wide a gap too narrow, by a few tenths of an eV or, in the widest, by over 2 eV, so levels may lie further from one edge or both than is given, and one just inside the true gap may be missed.", "The remaining notes are on the crystal's structure and ground state.", "Another structure of this formula, one from the Materials Project in space group P-1, lies 36 meV per atom below the crystal."]}, "run_times": {"this_property": ["Our DFT code, r²SCAN single point (27 atoms, 25 k-points): 12 s on 4 vCPUs (AMD EPYC).", "Our DFT code, HSE06 single point (27 atoms, 16 k-points): 40 s on 16 vCPUs (AMD EPYC).", "Our DFT code, r²SCAN single point with band energies (27 atoms, 4×4×4 k-mesh, bands at 4 k-points): 22 s on 4 vCPUs (AMD EPYC).", "Our DFT code, r²SCAN DFPT Γ-point phonons, permittivity and Born charges with their ground state (27 atoms, 25 k-points, further k-points of its own for the field's response): 68 s on 16 vCPUs (AMD EPYC).", "pydefect, finite-size charge corrections, 21 runs: 2 to 3 s each on 4 vCPUs, summing to 48 s.", "Its runs, timed or not, include those on the perfect crystal, and the semilocal search for the defect's structures."]}}